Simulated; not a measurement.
{"formula": "Sc3ZrZn4", "space_group": "P4/mmm", "property": "magnetic ground state among collinear orders", "method": {"name": "r²SCAN", "program": "dft", "known_error": "On metals with no moment on V to Ni or in an f shell in our tests, it told rightly whether a magnet has a net moment or is an antiferromagnet in 4 of 7, gave moments to 7 of 18 that have no magnetic order, and made weak magnets' moments several times too large. Its competing phases and elements may have used any of our builds. Put on one zero, their energies agreed within 0.13 meV per atom in nine of ten, but about one magnetic run in fifty ended in another state."}, "notes": ["The moments are spins alone, and a site's is that within a sphere whose radius is about 0.4 of its atom's shortest bond.", "A label such as Sc1 counts that element's sites, in the structure's order.", "The polarisation is averaged over about 0.1 eV."], "caution": "Some of these results are doubtful; see the notes after them.", "values": {"magnetic_order": "ferromagnetic", "kind_of_order_is_decided_in_this_method": false, "net_moment_μB_per_formula_unit": 0.39, "magnetisation_T": 0.03, "site_moments_μB": {"Sc1": 0.04, "Zr": 0.15}, "spin_polarisation_at_fermi_level_percent": 5, "list_of_orders": [{"order": "spins opposed in all of the Zr–Zr pairs at 13.38 Å", "energy_meV_per_magnetic_atom": -0.2}, {"order": "parallel spins", "energy_meV_per_magnetic_atom": 0}, {"order": "no moments", "energy_meV_per_magnetic_atom": 3.7}]}, "structure": {"cell": {"a": 3.32, "c": 13.382}, "sites": [["Sc", "1a", 0, 0, 0], ["Sc", "2g", 0, 0, 0.2504], ["Zr", "1b", 0, 0, 0.5], ["Zn", "2h", 0.5, 0.5, 0.1271], ["Zn", "2h", 0.5, 0.5, 0.3727]], "relaxed_in": "r²SCAN", "starting_structure": "a calculated one from the Alexandria database"}, "ground_state": {"method": "r²SCAN", "program": "dft", "energy_above_hull_meV_per_atom": 5}, "notes_on_the_results": {"notes": ["By their coarse meshes of k-points, the list's energies can be several meV off.", "The magnetic order is undecided, since the lowest states are too close to rank with confidence. One of them has opposed spins and no net moment, and the values are for another. DFT often gives a metal weak moments that the real one lacks, so this one's may not be real.", "This is the lowest state found from seven collinear starts. The list's distances and energies, per Zr, are from rougher runs with fewer k-points, on the structure relaxed from parallel spins. With the full k-points, and relaxed only where that promised a gain, the best other state lies 0.7 meV per Zr higher."]}}